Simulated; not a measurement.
{"title": "Si₂H₆(g) → SiH₃* + SiH₃*, at two bonded surface atoms (bare Si and bare C) on otherwise H-covered 4H-SiC(11-20)", "sort": "dissociative adsorption", "process": "epitaxy on 4H-SiC from the vapour, or its doping, pretreatment or contamination", "equation": "Si₂H₆(g) → SiH₃* + SiH₃*", "surface": "H-covered 4H-SiC(11-20): the unreconstructed a-plane. Each dangling bond bears H, except at the reacting site. The site is two bonded surface atoms (Si and C), which are bare. What it costs to uncover a site isn't counted. In the equation, * marks a group on the surface.", "molecules": ["disilane"], "series": [{"series": "dissociative adsorption, as the reaction changes (crystal: 4H-SiC; face: (11-20); cover of the other sites: H; at two bonded surface atoms (bare Si and bare C))", "what_changes": "the reaction", "here": "Si₂H₆(g) → SiH₃* + SiH₃*"}, {"series": "dissociative adsorption, as the face changes (reaction: Si₂H₆(g) → SiH₃* + SiH₃*; crystal: 4H-SiC; cover of the other sites: H)", "what_changes": "the face", "here": "(11-20), at two bonded surface atoms (bare Si and bare C)"}], "method": {"slab": "The slab has 5 atomic layers, and was built at the bulk's r²SCAN+rVV10 lattice constants. Its lowest layer is held, as is the underside's ending of H. The top's reconstruction and cover were chosen, and weren't tested against others. For this record DFT relaxed all but the 32 held atoms of the slab's 110 (Si₄₀C₄₀H₃₀), in a periodic cell of 10.65 by 10.07 Å at 90° (1.07 nm²) that is 25 Å high. Any DFT that went into making the slab beforehand, as for its lattice constants, was done in our DFT code, another plane-wave PAW code.", "dft": "Plane-wave PAW DFT in VASP 6.6.1, with a cutoff of 500 eV, a 2×2 mesh of k-points shifted from Γ by 0.5 and 0.5 of a step, Gaussian smearing of 0.02 eV and a dipole correction. Each gas is one molecule in a box, at the same cutoff. The PAW datasets are VASP's C_GW_new, H_GW and Si, whose projectors are applied in real space on slabs. Structures were converged on r²SCAN+rVV10's own forces, to 0.03 eV/Å unless a doubt says otherwise, by our optimiser, in which a learned potential only chooses the next point. Each energy is then a single point from a fresh start, with its total moment held at a whole number. Where a closed shell on a slab had orbitals that polarise easily, or a narrow gap, a start with opposed moments was tried too, and a triplet if that won, if the gap was narrow or, in r²SCAN+rVV10, if one atom had filled and empty levels close together. A molecule with a small gap was tried at other total moments. Other methods began from r²SCAN+rVV10's moments, and on a slab kept an open shell's total. The lowest state is given, and that search can miss a lower one. The values in HSE06-D3(BJ), rev-vdW-DF2 and RPBE are such single points on r²SCAN+rVV10's structures, and not those methods' own minima or saddles. RPBE has no dispersion term, so can put a state that dispersion binds, as it does a large adsorbed molecule, far too high. Short launches in RPBE start each run, seed its spins, and print the charges of r²SCAN+rVV10's orbitals, which they then hold still. Their energies and forces, of which VASP can warn, aren't used.", "search": "Paths were searched with the potential PET-MAD (PET-MAD-S 1.6, learned from r²SCAN without spin), with D3(BJ) added. From 2 choices of reacting atoms it relaxed 297 poses with the bonds half made, tried to climb from 30 of them to saddles, and drove the bonds from 78 other starts, and found 21 paths, repeats included. The choices were of these sorts: SiH₃ goes to the Si atom and SiH₃ to the C atom; SiH₃ goes to the C atom and SiH₃ to the Si atom. 2 of the lowest paths were then tried in DFT. A path, or another reaction altogether, may exist.", "zero_point_terms": "They are harmonic, from the vibrations of 19 atoms at and around the reacting bonds, with all the others held. Each is for r²SCAN+rVV10's own states, and needn't suit a method whose value is between others. DFT's are from central differences of 0.03 Å, which soften the turning of an X–H, so that a free H₂'s or HF's reads up to about 200i cm⁻¹. "}, "known_errors": ["This sort of step missed our check against measurements. Against 3 measured activation energies of hydrides' and HCl's sticking on Si(001) and Ge(001), with zero-point terms added and the lowest of our mechanisms for each, r²SCAN+rVV10 was off by 0.33 eV on average (98% of their mean size), and too low in each. On the same structures the error was 0.26 eV (77%) in HSE06-D3(BJ), 0.21 eV (62%) in rev-vdW-DF2, 0.19 eV (57%) in RPBE. An apparent activation energy of sticking is only a rough measure of the saddle's energy from the gas. These checks, and any counts of repeated searches, are from calculations in our DFT code, another code. On our DFT code's structures for 81 cases, VASP's barriers and energies differed from that code's by a mean 0.016 eV in r²SCAN+rVV10 (1.4% of their mean size), by 0.009 eV or less in HSE06-D3(BJ) and RPBE (under 1%), and by 0.031 eV in rev-vdW-DF2 (3%). In the 38 quickest of 64 cases that were repeated whole, r²SCAN+rVV10's values differed by a median 0.013 eV (1%). But three of those searches ended with another path or site, and had values up to fourfold, or 1.5 eV, apart.", "In 94 random steps of this kind, a second search with two to four times the tries found a path more than 0.1 eV lower, or one with no barrier, in 6, where barriers averaged 1.0 eV. Six slower ones hadn't ended, and neither search can find a mechanism that wasn't among its routes.", "In our DFT code, a finer k-mesh moved barriers and reaction energies by under 0.01 eV on average (under 1%), and by 0.17 eV at most.", "Energies are electronic ones, extrapolated to no smearing, with no zero-point, thermal or entropy terms and no spin–orbit coupling. They hold for this slab and coverage, and the slab's size wasn't varied for this case."], "reacting_bonds": {"where_the_product's_search_began": "SiH₃ goes to the Si atom and SiH₃ to the C atom", "bonds_to_form": ["Si111–Si9", "Si112–C8"], "bonds_to_break": ["Si111–Si112"]}, "outcome": "No path for this step was found, so the barrier is unknown. One search ended thus: “A fragment took another site first.” The product is the lowest that a separate search with the potential found, relaxed by DFT.", "values": [{"quantity": "barrier", "definition": "No path was found.", "eV": null}, {"quantity": "adsorption energy", "definition": "The energy of the adsorbed complex less that of the reactants apart. It's negative where the gas binds, before it reacts. Only places near the reacting sites were searched.", "eV": {"r²SCAN+rVV10": -0.63, "HSE06-D3(BJ)": -0.85, "rev-vdW-DF2": -0.63, "RPBE": 0.22}, "agreement": "The slab's 3 methods with dispersion agree on the sign, and span 0.22 eV, or 35% of r²SCAN+rVV10's value. RPBE, without dispersion, has the opposite sign to r²SCAN+rVV10.", "zero_point_term_to_add_eV": {"r²SCAN+rVV10": 0.05}}, {"quantity": "reaction energy", "definition": "The energy of the surface after the step less that of the reactants apart. It's negative where the step releases energy.", "eV": {"r²SCAN+rVV10": -2.43, "HSE06-D3(BJ)": -2.83, "rev-vdW-DF2": -2.35, "RPBE": -1.09}, "agreement": "The slab's 3 methods with dispersion agree on the sign, and span 0.48 eV, or 20% of r²SCAN+rVV10's value. RPBE, without dispersion, has the same sign as r²SCAN+rVV10.", "zero_point_term_to_add_eV": {"r²SCAN+rVV10": 0.15}}], "notes": ["HSE06-D3(BJ)'s exact exchange is on VASP's coarser grid (PRECFOCK = Fast). "], "states": {"about": "All of these are r²SCAN+rVV10's, unless a key names another method. An atom's number is its place in the cell, and a bonded neighbour is any atom within about 1.3 times the sum of the covalent radii, which at a saddle can be a mere contact. Energies count from the surface before the step, with any arriving gas far away. Stiff vibrations are the harmonic ones above 1300 cm⁻¹, of the atoms around the reacting bonds alone. A slab's gap and edges are those of the whole thin slab at its k-points, surface states and underside included, so they aren't the material's own. Those points omit Γ, so they can overstate even the slab's gap, and serve only to compare states. Where a molecule has no bound empty level, its LUMO is a state of its box. The dipole is the whole cell's, and is positive where its positive end is on top. Bader's charges are from VASP's smooth valence density, in basins that critic2 found, and in tests lay up to 0.23 e from those of our DFT code (about 6% of Si's, and 10% of H's). ", "in_order": [{"state": "the surface before the step", "is": "a minimum", "stiff_vibrations_per_cm": [2136, 2199, 3039], "bonded_neighbours_Å": {"C8": "Si9 1.73, Si6 1.82, Si26 1.84", "Si9": "C8 1.73, C11 1.83, C23 1.83"}, "bader_charges_e": {"C8": -2.62, "Si9": 2.57}, "gap_eV": {"r²SCAN+rVV10": 2.01, "HSE06-D3(BJ)": 2.69}, "band_edges_from_the_vacuum_eV": {"r²SCAN+rVV10": {"highest_filled": -5.05, "lowest_empty": -3.04}, "HSE06-D3(BJ)": {"highest_filled": -5.43, "lowest_empty": -2.74}}, "dipole_e_Å": -0.06}, {"state": "the arriving gas", "is": "a molecule of Si₂H₆", "lengths_Å": {"Si111–Si112": 2.33}, "stiff_vibrations_per_cm": [2206, 2213, 2216, 2217, 2226, 2227], "bonded_neighbours_Å": {"Si111": "H116 1.48, H117 1.48, H118 1.48, Si112 2.33", "Si112": "H115 1.48, H113 1.48, H114 1.48, Si111 2.33"}, "bader_charges_e": {"Si111": 1.92, "Si112": 1.92}, "homo_lumo_gap_eV": {"r²SCAN+rVV10": 7.19, "HSE06-D3(BJ)": 7.48}}, {"state": "the adsorbed complex", "is": "a minimum off the path, the lowest that was found with the gas whole, which may lie at another site", "energy_eV": -0.63, "lengths_Å": {"Si111–Si112": 2.33, "H115–Si9": 1.84, "Si112–Si9": 3.11}, "bonded_neighbours_Å": {"Si9": "C8 1.75, C11 1.84, C23 1.84, H115 1.84", "Si111": "H116 1.47, H118 1.48, H117 1.50, Si112 2.33", "Si112": "H114 1.49, H113 1.49, H115 1.54, Si111 2.33", "H115": "Si112 1.54, Si9 1.84"}, "bader_charges_e": {"Si9": 2.65, "Si111": 2.27, "Si112": 1.56, "H115": -0.7, "sum over the atoms from the gas": 0.0}, "gap_eV": {"r²SCAN+rVV10": 2.21, "HSE06-D3(BJ)": 2.86}, "dipole_e_Å": 0.16, "other_bonds_since_the_reactants": "Si9–H115 formed"}, {"state": "the surface after the step", "is": "a minimum", "energy_eV": -2.43, "lengths_Å": {"Si111–Si9": 2.42, "Si112–C8": 1.91, "Si111–Si112": 3.35}, "bonded_neighbours_Å": {"C8": "Si6 1.89, Si112 1.91, Si9 1.91, Si26 1.91", "Si9": "C11 1.89, C23 1.90, C8 1.91, Si111 2.42", "Si111": "H118 1.48, H117 1.49, H116 1.49, Si9 2.42", "Si112": "H114 1.47, H115 1.49, H113 1.49, C8 1.91"}, "bader_charges_e": {"C8": -2.72, "Si9": 2.11, "Si111": 1.86, "Si112": 2.62, "sum over the atoms from the gas": 0.59}, "gap_eV": {"r²SCAN+rVV10": 3.89, "HSE06-D3(BJ)": 4.51}, "band_edges_from_the_vacuum_eV": {"r²SCAN+rVV10": {"highest_filled": -5.85, "lowest_empty": -1.95}, "HSE06-D3(BJ)": {"highest_filled": -6.23, "lowest_empty": -1.72}}, "dipole_e_Å": -0.15}]}, "structures": {"about": "Positions in Å of the reacting groups and the atoms that hold them, with the vacuum along +z. The slab is periodic in its plane, so two bonded atoms may be printed a cell apart. The minima and saddles are r²SCAN+rVV10's.", "the surface before the step": "Si6 6.22 2.57 13.33; C8 6.20 4.38 13.32; Si9 4.65 5.11 13.07; C11 4.46 6.92 13.29; C23 3.52 4.39 11.82; Si26 7.11 5.04 11.86", "the surface after the step": "Si6 6.22 2.53 13.34; C8 6.22 4.42 13.43; Si9 4.42 5.04 13.41; C11 4.44 6.93 13.32; C23 3.57 4.41 11.84; Si26 7.10 5.04 11.86; Si111 3.52 4.46 15.57; Si112 6.82 4.81 15.20; H113 7.10 3.53 15.90; H114 7.97 5.70 15.43; H115 5.71 5.50 15.91; H116 3.40 5.70 16.38; H117 2.18 3.80 15.63; H118 4.41 3.50 16.27"}, "run_times": ["relaxations with the learned potential PET-MAD and D3(BJ) (110 atoms): 46 s on 8 vCPUs (AMD EPYC).", "search for the step's paths with the learned potential PET-MAD and D3(BJ), 2 runs (118 atoms): 6,473 to 10,925 s each on 16 vCPUs (AMD EPYC, Intel Xeon).", "r²SCAN+rVV10 relaxation in VASP, with the learned potential PET-MAD choosing the steps, 8 runs (110 to 118 atoms): 374 to 869 s each on 32 vCPUs (AMD EPYC, Intel Xeon).", "r²SCAN+rVV10 single point in VASP, after a rough start in RPBE, 8 runs (110 to 118 atoms): 200 to 305 s each on 32 vCPUs (AMD EPYC, Intel Xeon).", "r²SCAN+rVV10 relaxation of a molecule in VASP, with the learned potential PET-MAD choosing the steps (8 atoms): 123 s on 8 vCPUs (AMD EPYC).", "r²SCAN+rVV10 single point of a molecule in VASP, after a rough start in RPBE (8 atoms): 136 s on 8 vCPUs (AMD EPYC).", "r²SCAN+rVV10 search for saddles and their ends in VASP, with the learned potential PET-MAD choosing the steps, 2 runs (118 atoms): 9,133 to 24,465 s each on 32 vCPUs (AMD EPYC).", "search for the lowest product with the learned potential PET-MAD and D3(BJ) (118 atoms): 348 s on 16 vCPUs (AMD EPYC).", "rev-vdW-DF2 single point of a molecule in VASP, after a rough start in RPBE (8 atoms): 43 s on 8 vCPUs (AMD EPYC).", "RPBE single point of a molecule in VASP, after a rough start in RPBE (8 atoms): 23 s on 8 vCPUs (AMD EPYC).", "HSE06-D3(BJ) single point of a molecule in VASP, after a rough start in RPBE (8 atoms): 31 s on 8 vCPUs (AMD EPYC).", "rev-vdW-DF2 single point in VASP, after a rough start in RPBE, 4 runs (110 to 118 atoms): 201 to 282 s each on 16 vCPUs (AMD EPYC, Intel Xeon).", "RPBE single point in VASP, after a rough start in RPBE, 4 runs (110 to 118 atoms): 159 to 222 s each on 16 vCPUs (AMD EPYC, Intel Xeon).", "HSE06-D3(BJ) single point in VASP, after a rough start in RPBE, 4 runs (110 to 118 atoms): 963 to 1,655 s each on 32 vCPUs (AMD EPYC).", "r²SCAN+rVV10 force constants by finite differences in VASP, 4 runs (110 to 118 atoms): 5,653 to 11,582 s each on 32 vCPUs (AMD EPYC, Intel Xeon).", "r²SCAN+rVV10 force constants by finite differences in VASP (8 atoms): 1,720 s on 8 vCPUs (AMD EPYC)."]}